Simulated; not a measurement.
{"formula": "GaPOSe3", "space_group": "P1", "property": "spin–orbit splittings at the band edges", "method": {"name": "r²SCAN with spin–orbit coupling", "program": "dft", "known_error": "In our tests on 11 semiconductors with no atom heavier than tellurium, r²SCAN's split-off energies were typically 5% under the measured ones (in Carrier and Wei, arXiv:cond-mat/0403409), while its gaps are usually too narrow, and its spin splittings have had only one test against measurement (Sakano et al., arXiv:1205.3005)."}, "notes": ["The bands, and so the gap, were made self-consistent with spin–orbit coupling, with no atom moved.", "Coordinates of k are in the reciprocal axes of the conventional cell.", "The remaining notes are on the crystal's structure and ground state.", "The gap in r²SCAN is typically 20 to 30% too narrow, by our tests."], "structure": {"cell": {"a": 5.493, "b": 6.012, "c": 5.871, "alpha": 120.26, "beta": 114.47, "gamma": 91.11}, "sites": [["Ga", "1a", 0, 0, 0], ["P", "1a", 0.7765, 0.2342, 0.4752], ["O", "1a", 0.8692, 0.0199, 0.2645], ["Se", "1a", 0.1396, 0.6033, 0.7884], ["Se", "1a", 0.4217, 0.3521, 0.2522], ["Se", "1a", 0.6294, 0.1032, 0.6981]], "relaxed_in": "r²SCAN", "starting_structure": "a calculated one from the Open Quantum Materials Database"}, "values": {"r²SCAN_gap_without_the_coupling_eV": 2.4, "r²SCAN_gap_with_the_coupling_eV": 2.35, "valence_top_at": "near k = (0.08, 0.65, −0.35)", "conduction_bottom_at": "near k = (0.29, −0.25, 0.23)", "valence_spin_splitting_meV": 68, "conduction_spin_splitting_meV": 57}, "ground_state": {"method": "r²SCAN", "program": "dft", "energy_above_hull_meV_per_atom": 96, "magnetic_order": "none"}, "notes_on_the_results": {"notes": ["Without the coupling, neither edge is a threefold level that lies clear of the other bands, so no split-off energy is given.", "Spins at the valence edge: the band's two branches lie 68 meV apart, with their spins roughly along [1 3 0]. The edge is a valley away from the k-points at which time reversal makes them meet, so it has no linear coefficient. Of such points the band comes nearest to the edge at the zone-boundary point k = (0.5, 0.5, −0.5), 75 meV lower, near which its branches part by 2αk, with α of 0.12 eV Å roughly along [0 3 2], 0.06 roughly along [1 1 −1], and next to nothing at right angles to both.", "Spins at the conduction edge: the band's two branches lie 57 meV apart, with their spins roughly along [1 −1 3]. The edge is a valley away from the k-points at which time reversal makes them meet, so it has no linear coefficient. Of such points the band comes nearest to the edge at the zone-boundary point k = (0, 0, 0.5), 19 meV higher, near which its branches part by 2αk, with α of 0.22 eV Å roughly along [1 0 1], 0.06 roughly along [1 2 1], and next to nothing at right angles to both."]}, "run_times": {"this_property": ["r²SCAN+SOC single point with band energies (6 atoms, 80 k-points, with a search for the band edges over many further k-points): 22 s on 16 vCPUs (AMD EPYC)."]}}